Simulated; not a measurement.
{"property": "capture of carriers at a defect's level", "host": "diamond", "formula": "C", "space_group": "Fd-3m", "defect": "Ge on a site of C next to O on a site of C", "symbol": "Ge_C–O_C", "level": "(0/-1)", "series": ["Capture at the levels of Ge_C–O_C in diamond", "Capture at the (0/-1) level of Ge_C in diamond, alone and with a neighbouring defect", "Capture at the (0/-1) level of O_C in diamond, alone and with a neighbouring defect"], "method": "Every value is calculated by DFT, and not measured, in our plane-wave PAW DFT code. Each is under its method's name: the screened hybrid HSE06; DD-r²SCAN, which is r²SCAN with a share of 1/ε∞ = 0.173 of unscreened exact exchange; the middle-range hybrid HISS; or plain r²SCAN, whose gap is too narrow. The cell has 216 sites, on r²SCAN's lattice, with a shifted 2×2×2 k-mesh and smooth cutoffs centred on 510 eV (HSE06 and HISS) and 540 eV (DD-r²SCAN and r²SCAN). Each charge's start came from a search of many sites, shapes and spins in r²SCAN and HSE06, on an earlier build, or from further HSE06 relaxations that bettered it. HSE06 relaxed those starts. To find two states that a downhill path joins, one charge's structure is then given the other charge and relaxed. Each method relaxed both states at those spins, and followed each along the line through the minima, with closed shells kept unpolarised. Lower electronic states were searched for at both minima's structures, and not at the other points. The points take a looser SCF tolerance than the default, which moved a test's energy by under 0.2 meV. Where the carrier leaves its orbital on the defect, the difference of the two curves is extended as a straight line. Levels have Kumagai and Oba's correction (Phys. Rev. B 89, 195205), and count from that method's own band edges. Cross-sections follow Alkauskas, Yan and Van de Walle (Phys. Rev. B 90, 075202), on each method's anharmonic curves. All take HSE06's electron–phonon coupling with the bands within 26 meV of the edge, uncorrected for the cell's charge, and a point charge's Sommerfeld factor at HSE06's harmonic mean mass. That analysis is by our own code. There is no spin–orbit coupling, dispersion term, vibrational entropy or narrowing of the gap by vibrations.", "lab_check": {"result": "This kind missed most of the marks that were set before it was compared with measurements. Only its levels passed. The figures are HSE06's, mostly for Si, Ge and GaN, and no gate oxide or silicon nitride was checked.", "levels": "Passed in HSE06 and DD-r²SCAN, and missed in the other two. 55 of 57 were found, and missed by 0.13 eV on average (10% of the gap), and by up to 0.67. DD-r²SCAN's missed by 0.13, HISS's by 0.18 and r²SCAN's by 0.28. Differences within a host missed by 0.14 eV, which is 90% of their mean size, though those over 0.2 eV had the right sign in 93% of pairs. The only three in oxides (Ga₂O₃ and ZnO) were all about 0.4 eV too shallow (34 to 71% of their depth). HSE06's gaps of GaN and AlN are 8% too narrow, and the other hybrids' 5 to 16% too wide. Oxides' gaps may be further off.", "relaxation_energies": "Missed. 20 were too large by 0.17 eV on average (53% of the measured mean), as an offset and not a factor, and the other hybrids' were larger still. In GaN about 0.07 eV of that comes from how the measured ones are defined. Changes within a host were good to 28%, and those over 0.1 eV had the right sign in 96% of pairs. Ten phonon energies were 37% too low, largely as they leave out the ions beyond the cell.", "light": "Missed. All 16 energies were too low, by 0.45 eV on average (17%; DD-r²SCAN's missed by 12% and HISS's by 11%) and by up to 1.3 in ZnO, though changes over 0.2 eV within a host all had the right sign. Ten widths in GaN were within 11% on average, but their order was unreliable.", "cross_sections": "Missed badly. 30 of 44 got a value. The 16 that release under three times their relaxation energy were off by a median factor of 10, and by up to 10⁵. The other 14 were off by a median factor of about 6,000, and by up to 10¹⁰ or more, nearly all too low, as were all 7 at attractive centres.", "barriers": "Missed. The cross-sections' own had a value for only 11, which missed by 0.02 eV on average, or as much as their size. Of the 16 classical barriers on the curves, 8 were under 0.1 eV, and the rest were 0.12 to 2.3 eV. So a high barrier or a small cross-section here doesn't show that the real capture is slow."}, "known_error": "A random sample, of 69 levels of 25 defects, was repeated in HSE06 in a cell about twice as large, at one k-point. In gaps over 2 eV the levels moved by 0.3% of the gap on average, the relaxation energies by 1.5% of their mean and the barriers by 5% of theirs. In narrower gaps those were 1.3%, 7% and 27%, the last mostly in a few cases. Cross-sections typically moved under twofold, but at worst by over 10⁵ (in Ge). By the later, fuller set of those repeats, about one in nine distances between the minima, and one in seven Huang–Rhys factors, moved by 10% or more. Searching 26 crossings in all coordinates changed their barriers by about 20% of their mean, and lowered 5 by over 0.1 eV. In a small cell, VASP's HSE06 repeated 172 sums of the two relaxation energies to 0.3% of their mean in the wider gaps, and to 0.5% in the narrower. In one more it ended in another electronic state, and was 55% higher. A barrier that rests on an extended curve is rough. Searching 61 defects again, with three times the random moves, found a lower state at 7 of their 183 stable charges (4%).", "definitions": "Q is the mass-weighted distance along the straight line from the higher charge's minimum (x = 0) to the lower's (x = 1). A charge's relaxation energy is its energy at the other's structure above its own minimum. Its phonon energy is from the cell's curvature along Q about that minimum, and its Huang–Rhys factor counts the phonons in its relaxation. A barrier on the curves is the least classical energy at which the two states meet, with the carrier at its band's edge. Tunnelling or a crossing off the line can make a real activation energy far lower, and a repulsive centre's field adds to it. Marcus's is (released − λ)²/4λ, for the mean relaxation energy λ, where the two are within twofold. A capture is inverted if it releases more than the final charge's relaxation energy. Light's energies are vertical ones, between the level and that band's edge. They're given where they lie in the gap and both charges keep the carrier on the defect, and don't show that it glows. A width is at half height, for a Gaussian. It takes one vibration along the line for all those in the cell, and so is narrower than they would give wherever soft and stiff ones both take part. A cross-section is for direct capture by many phonons alone, into one final structure, and is the coefficient over √(3kT/m), with the density-of-states mass. It leaves out capture through excited or hydrogen-like states, other vibrations, Auger capture and light, so a real one can be far larger. The carrier is taken to be in its band, though many oxides trap holes by themselves. A host's atom between the sites, with an empty site beside it, has sometimes just swung aside by about 1 Å, with its bonds whole. A small v is a vacancy.", "notes_with_values_in_HSE06_unless_they_name_another_method": ["Some of these results are doubtful; see the notes after them."], "band_gap_eV": {"HSE06": 5.3, "DD-r²SCAN": 5.59, "HISS": 6.02, "r²SCAN": 4.36}, "level_above_valence_band_eV": {"HSE06": 3.67, "DD-r²SCAN": 3.63, "HISS": 4.07, "r²SCAN": 2.96}, "distance_between_the_minima_u½Å": {"HSE06": 2.04, "DD-r²SCAN": 2.01, "HISS": 2.01, "r²SCAN": 2.02}, "longest_move_of_an_atom_Å": {"HSE06": 0.29, "DD-r²SCAN": 0.29, "HISS": 0.29, "r²SCAN": 0.3}, "states": [{"charge": 0, "net_spin_μB": 0, "structure_in_HSE06": "One Ge lies on a 4-fold site of C, with 1 O at 1.76 Å and 4 C at 1.78 to 2.26 Å. One O lies 0.61 Å from a 4-fold site of C, with 2 C at 1.40 Å and 1 Ge at 1.76 Å. Those two atoms are 1.76 Å apart.", "relaxation_energy_eV": {"HSE06": 1.32, "DD-r²SCAN": 1.33, "HISS": 1.62, "r²SCAN": 1.04}, "phonon_energy_meV": {"HSE06": 87, "DD-r²SCAN": 87, "HISS": 93, "r²SCAN": 83}, "Huang_Rhys_factor": {"HSE06": 15.0, "DD-r²SCAN": 15.0, "HISS": 17.0, "r²SCAN": 13.0}}, {"charge": -1, "net_spin_μB": 1, "structure_in_HSE06": "One Ge lies 0.35 Å from a 4-fold site of C, with 1 O at 1.70 Å and 4 C at 1.81 to 2.23 Å. One O lies 0.66 Å from a 4-fold site of C, with 1 C at 1.30 Å and 1 Ge at 1.70 Å. Those two atoms are 1.70 Å apart.", "relaxation_energy_eV": {"HSE06": 1.58, "DD-r²SCAN": 1.7, "HISS": 1.89, "r²SCAN": 1.46}, "phonon_energy_meV": {"HSE06": 66, "DD-r²SCAN": 68, "HISS": 71, "r²SCAN": 65}, "Huang_Rhys_factor": {"HSE06": 24.0, "DD-r²SCAN": 25.0, "HISS": 27.0, "r²SCAN": 22.0}}], "electron_capture": {"reaction": "Ge_C–O_C(0) + e⁻ → Ge_C–O_C(-1)", "centre": "neutral", "energy_released_eV": {"HSE06": 1.63, "DD-r²SCAN": 1.95, "HISS": 1.95, "r²SCAN": 1.4}, "barrier_rests_on_an_extended_curve_in": "r²SCAN", "barrier_on_the_curves_eV": {"HSE06": 0.0, "HISS": 0.0, "r²SCAN": 0.02}, "Marcus's_barrier_eV": {"HSE06": 0.01, "DD-r²SCAN": 0.03, "HISS": 0.01, "r²SCAN": 0.0}, "emitted_light_eV": {"DD-r²SCAN": 0.26, "HISS": 0.06}, "absorbed_light_that_frees_the_carrier_eV": {"HSE06": 2.95, "DD-r²SCAN": 3.28, "HISS": 3.57, "r²SCAN": 2.44}, "direct_multiphonon_cross_section_at_300_K_cm²": {"HSE06": 7.1e-15, "DD-r²SCAN": 1.7e-15, "HISS": 6.2e-15, "r²SCAN": 2.6e-15}, "its_range_among_the_hybrids_in_decades": 0.6, "in_HSE06": {"coupling_eV_per_u½Å": 0.031, "coupling_taken_at": "Ge_C–O_C(-1)", "Sommerfeld_factor_at_300_K": 1.0, "coefficient_at_300_K_cm³_per_s": 1.2e-07, "cross_section_cm²": {"150 K": 1e-14, "450 K": 5.7e-15}, "its_activation_energy_near_300_K_eV": -0.01}}, "hole_capture": {"reaction": "Ge_C–O_C(-1) + h⁺ → Ge_C–O_C(0)", "centre": "attractive", "energy_released_eV": {"HSE06": 3.67, "DD-r²SCAN": 3.63, "HISS": 4.07, "r²SCAN": 2.96}, "barrier_on_the_curves_eV": {"HSE06": "not found, as the level stops moving", "DD-r²SCAN": "not found, as the level stops moving", "HISS": "not found, as the level stops moving", "r²SCAN": "not found, as the level stops moving"}, "Marcus's_barrier_eV": {"HSE06": 0.85, "DD-r²SCAN": 0.74, "HISS": 0.76, "r²SCAN": 0.59}, "emitted_light_eV": {"HSE06": 2.35, "DD-r²SCAN": 2.31, "HISS": 2.45, "r²SCAN": 1.92}, "its_width_at_0_K_eV": {"HSE06": 0.28, "DD-r²SCAN": 0.29, "HISS": 0.36, "r²SCAN": 0.22}, "absorbed_light_that_frees_the_carrier_eV": {"HSE06": 5.25, "DD-r²SCAN": 5.33, "HISS": 5.96}, "no_cross_section": "The curves give none."}, "agreement_between_methods": {"the_level_lies": {"in the gap's upper half": "HSE06, DD-r²SCAN, HISS and r²SCAN"}, "the_electron's_capture_is": {"inverted": "HSE06, DD-r²SCAN and HISS", "not inverted": "r²SCAN"}, "the_hole's_capture_is": {"inverted": "HSE06, DD-r²SCAN, HISS and r²SCAN"}, "range_of_λ_among_the_hybrids_as_percent_of_its_mean": 19}, "atoms_in_HSE06": {"orbital_that_takes_the_carrier": "By Löwdin's projections at x = 0.5 and one k-point, which can make like atoms differ, it has 47% on C2 (mostly p), 16% on O1 (mostly s) and 7% on C1 (mostly p), and 4% on the half of the atoms that is furthest from the defect.", "bonds_and_near_distances_that_change_most_Å_from_0_to_-1": ["C2–O1 1.402 → 1.886", "C2–C7 1.601 → 1.477", "C1–O1 1.402 → 1.297", "C1–C8 1.601 → 1.534", "Ge1–O1 1.757 → 1.704", "C8–C9 1.562 → 1.520"], "columns": "atom | place at x = 0, in Å from the defect's middle | move to x = 1, in Å | moments at x = 0 and 1, in μB", "nearest_atoms": ["Ge1 | 0.76 -0.32 0.32 | -0.09 0.06 -0.02 | 0.00 0.02", "O1 | -0.76 0.32 -0.32 | 0.02 -0.15 -0.25 | 0.00 0.11", "C1 | -1.24 -0.57 -1.29 | 0.00 -0.13 -0.11 | 0.00 0.03", "C2 | -1.24 1.29 0.57 | 0.05 0.16 0.17 | 0.00 0.48", "C3 | 1.76 -1.51 -0.53 | -0.04 0.03 0.01 | 0.00 0.00", "C4 | 1.76 0.53 1.51 | -0.02 0.01 0.00 | 0.00 0.00", "C5 | -0.25 -1.45 1.45 | 0.00 0.00 0.00 | 0.00 0.00", "C6 | 0.95 1.28 -1.28 | 0.00 0.04 0.02 | 0.00 0.03", "C7 | -0.15 2.14 1.38 | 0.01 0.06 0.07 | 0.00 0.04", "C8 | -0.15 -1.38 -2.14 | -0.02 -0.07 -0.06 | 0.00 0.01", "C9 | -1.05 -2.29 -3.04 | 0.00 -0.04 -0.04 | 0.00 0.00"]}, "curves_in_HSE06": {"columns": "x | Q in u½Å | the cell's energy in eV above its own minimum, of Ge_C–O_C(0) | of Ge_C–O_C(-1). Brackets mark a point that the curve leaves out, as one charge's electrons are changing their state there or before it, and a dash one that wasn't obtained.", "points": ["-0.63 | -1.29 | 2.651 | (4.381)", "-0.50 | -1.02 | 1.443 | 3.264", "-0.35 | -0.72 | 0.631 | 2.484", "-0.23 | -0.48 | 0.250 | 2.078", "0.00 | 0.00 | 0.000 | 1.582", "0.25 | 0.51 | 0.181 | 1.073", "0.50 | 1.02 | 0.567 | 0.522", "0.75 | 1.53 | 0.973 | 0.134", "1.00 | 2.04 | 1.322 | 0.000", "1.26 | 2.57 | 1.708 | 0.141", "1.53 | 3.12 | 2.294 | 0.602", "1.80 | 3.68 | 3.174 | 1.406", "2.09 | 4.26 | 4.437 | 2.607"]}, "host_crystal": {"primitive_cell_Å": ["0.0000 1.7799 -1.7799", "-1.7799 -1.7799 0.0000", "0.0000 1.7799 1.7799"], "supercell_matrix": [[-3, 0, 3], [-3, 0, -3], [-3, -6, -3]], "nearest_image_Å": 10.7, "means_over_directions_in_r²SCAN": {"optical_permittivity": 5.78, "static_permittivity": 5.78}, "masses_of_one_band_and_valley_in_HSE06": {"electron": {"density_of_states": 0.48, "harmonic_mean": 0.37}, "hole": {"density_of_states": 0.61, "harmonic_mean": 0.33}}}, "notes_on_the_results": {"notes_with_values_in_HSE06_unless_they_name_another_method": ["At the other charge's structure Ge_C–O_C(0) has a lower electronic state than the one whose values are given: by 0.08 eV in HSE06 (net spin 0 μB), 0.19 eV in DD-r²SCAN (net spin 0 μB), 0.20 eV in HISS (net spin 0 μB) and 0.12 eV in r²SCAN (net spin 0 μB).", "Ge_C–O_C(-1) is never the lowest charge if another defect of the same atoms counts at -2 (a negative U), by at least 0.20 eV: 0 and -2 are equal at 3.47 eV from the valence band's edge.", "In HSE06, DD-r²SCAN, HISS and r²SCAN the level stops moving along the line before it reaches the valence band. An excited state, which an extended curve may follow, or other motions could still take it there, so this doesn't show that holes are captured slowly.", "In DD-r²SCAN and HISS the carrier moves to other atoms on the way to the conduction band, and the curves follow it. Its first orbital might give a lower barrier.", "In r²SCAN the curves leave out one or more points at or between the minima, from where the energy or slope breaks from their trend, so barriers beyond that are less sure."]}, "run_times": ["HSE06 relaxation and search for lower electronic states in our DFT code, 3 runs (216 atoms): 29 to 53 s each on one H100.", "HSE06 in our DFT code: both charges' relaxations, the points of both curves, and the searches for lower electronic states (216 atoms): 263 s on one H100.", "HSE06 relaxation of the perfect supercell, and band edges in the primitive cell, in our DFT code (216 atoms): 13 s on one H100.", "HSE06 electron–phonon couplings with the band edges in our DFT code (216 atoms): 159 s on one H100.", "DD-r²SCAN in our DFT code: both charges' relaxations, the points of both curves, and the searches for lower electronic states (216 atoms): 333 s on one H100.", "DD-r²SCAN relaxation of the perfect supercell, and band edges in the primitive cell, in our DFT code (216 atoms): 15 s on one H100.", "HISS in our DFT code: both charges' relaxations, the points of both curves, and the searches for lower electronic states (216 atoms): 385 s on one H100.", "HISS relaxation of the perfect supercell, and band edges in the primitive cell, in our DFT code (216 atoms): 24 s on one H100.", "r²SCAN in our DFT code: both charges' relaxations, the points of both curves, and the searches for lower electronic states (216 atoms): 1,430 s on 32 vCPUs (Intel Xeon 6975P-C).", "r²SCAN relaxation of the perfect supercell, and band edges in the primitive cell, in our DFT code (216 atoms): 38 s on 32 vCPUs (Intel Xeon)."]}